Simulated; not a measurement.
{"material": "amorphous Zr₀.₆La₀.₄O₁.₈ on Si", "family": "amorphous insulators on silicon, germanium and other cubic channels", "design": {"channel": "Si", "host": "Zr", "guest": "La", "share": 0.4, "nitrogen": 0}, "what": "one periodic stack of amorphous Zr₀.₆La₀.₄O₁.₈ and Si(001), with two interfaces", "formula": "La16Zr24O88Si88", "method": "A stack is periodic, with two abrupt interfaces on Si(001), and has no native oxide, interlayer, hydrogen or fixed charge. The insulator has just enough extra anions to take the electrons of the faces' cut bonds. The insulator was melted and quenched between the faces by the learned potential PET-MAD, with every mass set to 25 u, under restraints that keep the channel whole, its back bonds free of anions, the anions apart and the film unpolarised. Then r²SCAN relaxed it for up to about eight steps at one k-point, with the channel's inner planes held, and lined up the two sides by the potentials at their atoms. The insulator's edges are medians over 6 cells of the glass alone, which PET-MAD quenched and r²SCAN relaxed. They are from PBE0 with 1/ε∞ of exact exchange, in one snapshot of PET-MAD's zero-point and 300 K vibrations. The channel's edges are HSE06's at r²SCAN's lattice, with the valence edge raised as spin–orbit coupling raises r²SCAN's. The code is our DFT code, but for the channel's lattice and spin–orbit shift and the glass's ε∞, which are VASP's.", "check_against_measurements": {"summary": "This method failed its check, against internal photoemission from one group on 12 channels and photoemission from seven groups on silicon. Between channels, a change in the insulator's conduction edge over the channel's valence edge was 0.68 eV off (root mean square), where 0.5 was allowed and predicting no change gives 0.70. A change of insulator was 0.69 eV off for electrons, against 0.64, and 0.87 for holes, against 0.92. Without silica, both were about twice as far off as predicting no change. Against internal photoemission, the conduction edges of insulators other than silica lay 0.5 eV too low on silicon, on average, and 0.5 eV too high on germanium. Barriers for holes were 0.7 eV too high on average, and Al₂O₃'s and HfO₂'s on silicon 0.9 to 2.3 eV too high. Nine of the alloy channels weren't compared, SiGe among them. The channel's gap, which the barrier for electrons subtracts, is unchecked, as are the density, the permittivity and the bonds.", "properties": {}}, "caveats": ["The potential feels no long-range field, and it sets where the ions near the interface end up, and so the interface's dipole. Melting eight pairs again in r²SCAN moved their mean barriers by up to 0.7 eV, and the standard errors leave that out.", "A stack has a gap if r²SCAN gives it over 0.3 eV at its one k-point. The others are averaged in, and the mean is unsound if they are the majority.", "By our own rule, a cell is partly crystallised if its cations' strongest Bragg peak is over half a perfect crystal's. Glassy ones have 0.15 to 0.4 of it, and some lie between.", "The hybrid's gaps of these glasses can miss those of real films by about 2 eV either way. Silica's is 9.9 eV against a measured 8.9 (Afanas'ev and Stesmans, 2000)."], "why_null": "On silicon, melts by this potential put the conduction edges of Al₂O₃, AlN and ZrO₂ 0.9 to 1.7 eV below those from internal photoemission, so such melts' barriers are left null where the cations are mostly Al or mostly Zr.", "against_photoemission": "This very pair wasn't compared. In the check's ZrO₂ on Si, the insulator's conduction edge over the channel's valence edge is 0.57 eV below the median of 3 series of measurements (whose values span 1.0 eV), and the barrier for holes is 0.30 eV above the median of 3 series of measurements (whose values span 0.6 eV). This design may miss by another amount.", "this_stack": {"electron_barrier_ev": null, "hole_barrier_ev": null, "r2scan_gap_at_one_k_point_ev": 1.28}, "mean_of_all_stacks": {"electron_barrier_ev": null, "hole_barrier_ev": null, "percent_with_a_gap": 100.0}, "partly_crystallised": false, "strongest_bragg_peak_of_the_cations": 0.297, "mean_atom_of_the_channel_faces": {"bonds_to_insulator_anions": 2.0, "bonds_to_insulator_cations": 0.0, "bonds_along_the_face": 0.0, "share_with_under_four_bonds": 0.0}, "largest_force_left_ev_angstrom": 0.219, "quench_ps": 13.8, "structure_from_learned_potential": {"lattice_angstrom": [[10.88, 0.0, 0.0], [0.0, 10.88, 0.0], [0.0, 0.0, 31.385]], "sites_fractional": [["Si", 0.0232, 0.0207, 0.4296], ["Si", 0.2414, 0.2196, 0.4389], ["Si", 0.9781, 0.4853, 0.4449], ["Si", 0.2667, 0.7971, 0.4369], ["Si", 0.4933, 0.9891, 0.4257], ["Si", 0.7767, 0.2669, 0.4352], ["Si", 0.5058, 0.5077, 0.4275], ["Si", 0.7204, 0.7152, 0.4344], ["Si", 0.1284, 0.3773, 0.3996], ["Si", 0.3762, 0.1301, 0.3876], ["Si", 0.1264, 0.8784, 0.3876], ["Si", 0.3675, 0.6365, 0.3931], ["Si", 0.6287, 0.3696, 0.39], ["Si", 0.8802, 0.131, 0.3893], ["Si", 0.631, 0.8668, 0.3887], ["Si", 0.8787, 0.6207, 0.3946], ["Si", 0.0074, 0.2579, 0.3484], ["Si", 0.2521, 0.0022, 0.3451], ["Si", 0.9981, 0.7476, 0.3483], ["Si", 0.247, 0.5013, 0.3508], ["Si", 0.5026, 0.2519, 0.3457], ["Si", 0.7537, 0.001, 0.3474], ["Si", 0.4971, 0.7489, 0.3464], ["Si", 0.753, 0.5003, 0.3478], ["Si", 0.125, 0.125, 0.3033], ["Si", 0.375, 0.375, 0.3033], ["Si", 0.125, 0.625, 0.3033], ["Si", 0.375, 0.875, 0.3033], ["Si", 0.625, 0.125, 0.3033], ["Si", 0.875, 0.375, 0.3033], ["Si", 0.625, 0.625, 0.3033], ["Si", 0.875, 0.875, 0.3033], ["Si", 0.0, 0.0, 0.26], ["Si", 0.25, 0.25, 0.26], ["Si", 0.0, 0.5, 0.26], ["Si", 0.25, 0.75, 0.26], ["Si", 0.5, 0.0, 0.26], ["Si", 0.75, 0.25, 0.26], ["Si", 0.5, 0.5, 0.26], ["Si", 0.75, 0.75, 0.26], ["Si", 0.125, 0.375, 0.2167], ["Si", 0.375, 0.125, 0.2167], ["Si", 0.125, 0.875, 0.2167], ["Si", 0.375, 0.625, 0.2167], ["Si", 0.625, 0.375, 0.2167], ["Si", 0.875, 0.125, 0.2167], ["Si", 0.625, 0.875, 0.2167], ["Si", 0.875, 0.625, 0.2167], ["Si", 0.0, 0.25, 0.1733], ["Si", 0.25, 0.0, 0.1733], ["Si", 0.0, 0.75, 0.1733], ["Si", 0.25, 0.5, 0.1733], ["Si", 0.5, 0.25, 0.1733], ["Si", 0.75, 0.0, 0.1733], ["Si", 0.5, 0.75, 0.1733], ["Si", 0.75, 0.5, 0.1733], ["Si", 0.125, 0.125, 0.13], ["Si", 0.375, 0.375, 0.13], ["Si", 0.125, 0.625, 0.13], ["Si", 0.375, 0.875, 0.13], ["Si", 0.625, 0.125, 0.13], ["Si", 0.875, 0.375, 0.13], ["Si", 0.625, 0.625, 0.13], ["Si", 0.875, 0.875, 0.13], ["Si", 0.9953, 0.0022, 0.0849], ["Si", 0.2501, 0.2524, 0.0841], ["Si", 0.9987, 0.4976, 0.0854], ["Si", 0.2471, 0.7553, 0.0851], ["Si", 0.4948, 0.0017, 0.0859], ["Si", 0.7526, 0.2497, 0.0855], ["Si", 0.4939, 0.501, 0.0864], ["Si", 0.7573, 0.7462, 0.0879], ["Si", 0.1248, 0.3799, 0.0392], ["Si", 0.3715, 0.126, 0.0388], ["Si", 0.1153, 0.8757, 0.0404], ["Si", 0.3712, 0.6283, 0.0415], ["Si", 0.6198, 0.373, 0.0449], ["Si", 0.872, 0.1247, 0.0381], ["Si", 0.6314, 0.8736, 0.0484], ["Si", 0.8743, 0.6214, 0.0415], ["Si", 0.016, 0.2387, 0.9948], ["Si", 0.2178, 0.022, 0.9975], ["Si", 0.0099, 0.7295, 0.996], ["Si", 0.2264, 0.5299, 0.9951], ["Si", 0.527, 0.2296, 0.9981], ["Si", 0.7206, 0.006, 0.9988], ["Si", 0.5287, 0.7359, 0.0056], ["Si", 0.7233, 0.5137, 0.0019], ["Zr", 0.5021, 0.8228, 0.6169], ["O", 0.4069, 0.6545, 0.6199], ["Zr", 0.8442, 0.3922, 0.9028], ["O", 0.8944, 0.9268, 0.5528], ["O", 0.2132, 0.6228, 0.6894], ["O", 0.3296, 0.7227, 0.761], ["O", 0.3801, 0.2491, 0.7666], ["O", 0.0045, 0.7645, 0.8741], ["O", 0.0468, 0.4246, 0.8744], ["O", 0.7674, 0.2116, 0.8971], ["O", 0.503, 0.2897, 0.9516], ["O", 0.1319, 0.1155, 0.4462], ["La", 0.909, 0.0553, 0.9152], ["O", 0.0849, 0.2098, 0.7405], ["O", 0.4639, 0.8215, 0.691], ["Zr", 0.6799, 0.5524, 0.831], ["Zr", 0.1643, 0.6206, 0.7529], ["La", 0.1958, 0.3166, 0.9055], ["O", 0.3392, 0.4481, 0.5618], ["Zr", 0.9953, 0.589, 0.8477], ["O", 0.6141, 0.7059, 0.5759], ["O", 0.0689, 0.8853, 0.6201], ["O", 0.737, 0.1378, 0.5652], ["O", 0.5342, 0.6959, 0.8108], ["O", 0.2305, 0.2622, 0.836], ["La", 0.4925, 0.5286, 0.9197], ["O", 0.8705, 0.2799, 0.6168], ["La", 0.5986, 0.2463, 0.7655], ["O", 0.4394, 0.4824, 0.6962], ["O", 0.1214, 0.1326, 0.9795], ["O", 0.7177, 0.0676, 0.7634], ["O", 0.65, 0.4157, 0.8813], ["Zr", 0.3544, 0.713, 0.8326], ["La", 0.7345, 0.9856, 0.5079], ["O", 0.2919, 0.089, 0.7023], ["O", 0.7335, 0.5675, 0.7629], ["Zr", 0.08, 0.7285, 0.6548], ["O", 0.1395, 0.5691, 0.6134], ["O", 0.288, 0.8835, 0.8567], ["O", 0.6238, 0.5964, 0.4461], ["Zr", 0.4268, 0.3492, 0.5223], ["O", 0.9263, 0.669, 0.6194], ["O", 0.2851, 0.4735, 0.9515], ["O", 0.4866, 0.8194, 0.9659], ["La", 0.3414, 0.0792, 0.8243], ["O", 0.4129, 0.718, 0.8941], ["O", 0.9354, 0.7822, 0.9558], ["Zr", 0.7731, 0.3416, 0.6671], ["O", 0.6167, 0.6197, 0.9854], ["O", 0.4732, 0.0437, 0.8943], ["O", 0.8654, 0.9977, 0.6825], ["Zr", 0.3544, 0.3904, 0.8147], ["O", 0.7594, 0.944, 0.9543], ["La", 0.2981, 0.6602, 0.5505], ["O", 0.4863, 0.0053, 0.6388], ["O", 0.3112, 0.2301, 0.4847], ["Zr", 0.8573, 0.7103, 0.7624], ["O", 0.007, 0.5379, 0.4919], ["Zr", 0.2487, 0.2591, 0.7208], ["Zr", 0.6248, 0.6198, 0.5193], ["La", 0.8046, 0.3319, 0.5408], ["O", 0.2583, 0.9594, 0.9527], ["O", 0.6607, 0.6626, 0.8879], ["O", 0.3457, 0.8629, 0.5813], ["O", 0.1208, 0.6323, 0.982], ["Zr", 0.5747, 0.2258, 0.8906], ["O", 0.1552, 0.6949, 0.8157], ["Zr", 0.9917, 0.5782, 0.5612], ["O", 0.4658, 0.6867, 0.5087], ["O", 0.1859, 0.872, 0.6899], ["O", 0.2206, 0.4472, 0.7616], ["O", 0.4214, 0.3325, 0.8759], ["La", 0.665, 0.9333, 0.8138], ["O", 0.4321, 0.4429, 0.4657], ["La", 0.9444, 0.3625, 0.7648], ["O", 0.9774, 0.2829, 0.9456], ["Zr", 0.5764, 0.118, 0.5982], ["O", 0.6558, 0.1955, 0.6532], ["O", 0.8688, 0.3791, 0.4534], ["O", 0.0139, 0.397, 0.5683], ["O", 0.7712, 0.3128, 0.7296], ["O", 0.0852, 0.1637, 0.6313], ["O", 0.2289, 0.3502, 0.6626], ["La", 0.9062, 0.0489, 0.6147], ["O", 0.2, 0.9544, 0.7792], ["La", 0.0289, 0.9938, 0.7298], ["O", 0.6805, 0.8011, 0.647], ["O", 0.5438, 0.0347, 0.4715], ["La", 0.6578, 0.9711, 0.6999], ["O", 0.7463, 0.2004, 0.4801], ["O", 0.0877, 0.7262, 0.5472], ["O", 0.9944, 0.565, 0.7789], ["Zr", 0.8191, 0.7557, 0.9027], ["O", 0.5353, 0.4409, 0.799], ["O", 0.7077, 0.8097, 0.7472], ["Zr", 0.7455, 0.6508, 0.618], ["O", 0.6214, 0.1156, 0.987], ["O", 0.9544, 0.8716, 0.7861], ["La", 0.5394, 0.6393, 0.7357], ["La", 0.3733, 0.9947, 0.5199], ["O", 0.6035, 0.4293, 0.5291], ["O", 0.9578, 0.3991, 0.682], ["Zr", 0.322, 0.5196, 0.6522], ["Zr", 0.3366, 0.9016, 0.7309], ["O", 0.9631, 0.9554, 0.4714], ["O", 0.9963, 0.7181, 0.7138], ["O", 0.7367, 0.756, 0.4845], ["O", 0.8031, 0.5629, 0.5567], ["O", 0.8409, 0.4374, 0.8333], ["Zr", 0.3932, 0.893, 0.9173], ["O", 0.7649, 0.4411, 0.9595], ["O", 0.5682, 0.1593, 0.8306], ["O", 0.0665, 0.0384, 0.8655], ["O", 0.7, 0.5024, 0.6502], ["O", 0.1714, 0.0208, 0.5474], ["Zr", 0.0578, 0.8971, 0.5267], ["Zr", 0.0536, 0.3458, 0.6304], ["O", 0.8866, 0.5767, 0.9017], ["O", 0.2147, 0.8103, 0.4856], ["O", 0.3807, 0.897, 0.4416], ["O", 0.8003, 0.9184, 0.8713], ["O", 0.4658, 0.9753, 0.7703], ["Zr", 0.0885, 0.8844, 0.8337], ["La", 0.2392, 0.0128, 0.6286], ["O", 0.5714, 0.9549, 0.5636], ["O", 0.8249, 0.6875, 0.8276], ["O", 0.3154, 0.5401, 0.8478], ["O", 0.4512, 0.1899, 0.5592]]}, "structure_after_r2scan": {"lattice_angstrom": [[10.88, 0.0, 0.0], [0.0, 10.88, 0.0], [0.0, 0.0, 31.385]], "sites_fractional": [["Si", 0.0254, 0.0241, 0.4293], ["Si", 0.2415, 0.2208, 0.4384], ["Si", 0.9788, 0.4868, 0.4439], ["Si", 0.2669, 0.7911, 0.434], ["Si", 0.4935, 0.9852, 0.4253], ["Si", 0.7796, 0.2677, 0.435], ["Si", 0.5001, 0.5109, 0.4325], ["Si", 0.7207, 0.7146, 0.4353], ["Si", 0.1283, 0.3772, 0.3995], ["Si", 0.3763, 0.1285, 0.3882], ["Si", 0.1255, 0.8795, 0.3872], ["Si", 0.368, 0.6329, 0.3925], ["Si", 0.6224, 0.3692, 0.3936], ["Si", 0.8816, 0.1332, 0.3888], ["Si", 0.632, 0.8655, 0.3888], ["Si", 0.8771, 0.6207, 0.3946], ["Si", 0.0085, 0.2586, 0.3477], ["Si", 0.2525, 0.0022, 0.3449], ["Si", 0.9972, 0.7476, 0.3479], ["Si", 0.2469, 0.4997, 0.3499], ["Si", 0.5023, 0.2518, 0.3464], ["Si", 0.7543, 0.0011, 0.3473], ["Si", 0.4978, 0.7478, 0.3462], ["Si", 0.7489, 0.4982, 0.3488], ["Si", 0.125, 0.125, 0.3033], ["Si", 0.375, 0.375, 0.3033], ["Si", 0.125, 0.625, 0.3033], ["Si", 0.375, 0.875, 0.3033], ["Si", 0.625, 0.125, 0.3033], ["Si", 0.875, 0.375, 0.3033], ["Si", 0.625, 0.625, 0.3033], ["Si", 0.875, 0.875, 0.3033], ["Si", 0.0, 0.0, 0.26], ["Si", 0.25, 0.25, 0.26], ["Si", 0.0, 0.5, 0.26], ["Si", 0.25, 0.75, 0.26], ["Si", 0.5, 0.0, 0.26], ["Si", 0.75, 0.25, 0.26], ["Si", 0.5, 0.5, 0.26], ["Si", 0.75, 0.75, 0.26], ["Si", 0.125, 0.375, 0.2167], ["Si", 0.375, 0.125, 0.2167], ["Si", 0.125, 0.875, 0.2167], ["Si", 0.375, 0.625, 0.2167], ["Si", 0.625, 0.375, 0.2167], ["Si", 0.875, 0.125, 0.2167], ["Si", 0.625, 0.875, 0.2167], ["Si", 0.875, 0.625, 0.2167], ["Si", 0.0, 0.25, 0.1733], ["Si", 0.25, 0.0, 0.1733], ["Si", 0.0, 0.75, 0.1733], ["Si", 0.25, 0.5, 0.1733], ["Si", 0.5, 0.25, 0.1733], ["Si", 0.75, 0.0, 0.1733], ["Si", 0.5, 0.75, 0.1733], ["Si", 0.75, 0.5, 0.1733], ["Si", 0.125, 0.125, 0.13], ["Si", 0.375, 0.375, 0.13], ["Si", 0.125, 0.625, 0.13], ["Si", 0.375, 0.875, 0.13], ["Si", 0.625, 0.125, 0.13], ["Si", 0.875, 0.375, 0.13], ["Si", 0.625, 0.625, 0.13], ["Si", 0.875, 0.875, 0.13], ["Si", 0.9988, 0.0006, 0.0853], ["Si", 0.2498, 0.2507, 0.084], ["Si", 0.9997, 0.4957, 0.0851], ["Si", 0.246, 0.7554, 0.0851], ["Si", 0.4963, 0.9999, 0.086], ["Si", 0.751, 0.2525, 0.0868], ["Si", 0.4945, 0.5006, 0.0869], ["Si", 0.7565, 0.7455, 0.0876], ["Si", 0.1253, 0.3768, 0.0381], ["Si", 0.3695, 0.121, 0.039], ["Si", 0.1148, 0.8735, 0.0386], ["Si", 0.3714, 0.6275, 0.0431], ["Si", 0.6165, 0.3707, 0.0448], ["Si", 0.8767, 0.1311, 0.0424], ["Si", 0.6324, 0.8735, 0.0474], ["Si", 0.8725, 0.6176, 0.0414], ["Si", 0.0131, 0.2347, 0.994], ["Si", 0.2189, 0.0192, 0.9953], ["Si", 0.0113, 0.7201, 0.9959], ["Si", 0.2329, 0.526, 0.9962], ["Si", 0.5268, 0.2206, 0.9994], ["Si", 0.7356, 0.0137, 0.0038], ["Si", 0.5234, 0.7363, 0.0057], ["Si", 0.7167, 0.5136, 0.0018], ["Zr", 0.4979, 0.8021, 0.6186], ["O", 0.3833, 0.6449, 0.619], ["Zr", 0.8288, 0.3753, 0.9038], ["O", 0.907, 0.9133, 0.5523], ["O", 0.2143, 0.5796, 0.6866], ["O", 0.3601, 0.6915, 0.7551], ["O", 0.38, 0.2182, 0.7609], ["O", 0.0277, 0.7277, 0.869], ["O", 0.1283, 0.4206, 0.8659], ["O", 0.7601, 0.1909, 0.8953], ["O", 0.4988, 0.2685, 0.9514], ["O", 0.1331, 0.117, 0.4484], ["La", 0.9163, 0.0406, 0.9091], ["O", 0.081, 0.1881, 0.7431], ["O", 0.5007, 0.7801, 0.6872], ["Zr", 0.6976, 0.5232, 0.824], ["Zr", 0.1984, 0.5808, 0.7506], ["La", 0.2277, 0.2978, 0.9094], ["O", 0.3526, 0.4296, 0.5712], ["Zr", 0.0282, 0.5496, 0.8438], ["O", 0.6005, 0.6698, 0.5819], ["O", 0.0566, 0.8925, 0.6371], ["O", 0.737, 0.1241, 0.5647], ["O", 0.5689, 0.6756, 0.8045], ["O", 0.2652, 0.2243, 0.8398], ["La", 0.5053, 0.5253, 0.9153], ["O", 0.8602, 0.2843, 0.6136], ["La", 0.595, 0.1938, 0.758], ["O", 0.4542, 0.4504, 0.6844], ["O", 0.1185, 0.1287, 0.9785], ["O", 0.7228, 0.0313, 0.7709], ["O", 0.6541, 0.394, 0.8763], ["Zr", 0.3849, 0.6948, 0.8265], ["La", 0.7438, 0.9797, 0.5073], ["O", 0.2602, 0.0625, 0.6989], ["O", 0.7681, 0.5288, 0.7591], ["Zr", 0.102, 0.7062, 0.651], ["O", 0.1352, 0.5321, 0.6106], ["O", 0.2968, 0.8617, 0.8533], ["O", 0.622, 0.5985, 0.4476], ["Zr", 0.431, 0.3377, 0.5257], ["O", 0.9394, 0.6581, 0.6173], ["O", 0.298, 0.4732, 0.9533], ["O", 0.4719, 0.8098, 0.965], ["La", 0.3431, 0.0496, 0.8148], ["O", 0.4526, 0.7212, 0.8865], ["O", 0.937, 0.7578, 0.9534], ["Zr", 0.7653, 0.3373, 0.6651], ["O", 0.613, 0.6211, 0.9866], ["O", 0.4851, 0.0295, 0.8898], ["O", 0.8659, 0.0109, 0.6862], ["Zr", 0.3895, 0.3524, 0.8154], ["O", 0.8006, 0.9624, 0.9622], ["La", 0.3069, 0.6432, 0.5469], ["O", 0.4814, 0.9871, 0.6405], ["O", 0.3139, 0.2473, 0.4829], ["Zr", 0.8875, 0.6776, 0.7562], ["O", 0.0138, 0.5467, 0.4899], ["Zr", 0.2404, 0.2367, 0.7191], ["Zr", 0.6259, 0.6182, 0.5206], ["La", 0.8015, 0.3234, 0.5398], ["O", 0.2653, 0.9672, 0.9494], ["O", 0.6905, 0.6251, 0.8836], ["O", 0.3484, 0.8475, 0.5812], ["O", 0.1264, 0.6275, 0.9834], ["Zr", 0.5693, 0.21, 0.89], ["O", 0.1873, 0.6613, 0.8127], ["Zr", 0.9956, 0.5704, 0.5584], ["O", 0.4774, 0.7166, 0.5121], ["O", 0.2441, 0.8251, 0.6742], ["O", 0.2538, 0.4158, 0.7631], ["O", 0.4258, 0.338, 0.8825], ["La", 0.7049, 0.8654, 0.8117], ["O", 0.4304, 0.4732, 0.4766], ["La", 0.932, 0.3386, 0.7604], ["O", 0.965, 0.2746, 0.9454], ["Zr", 0.5762, 0.0977, 0.5983], ["O", 0.6507, 0.1885, 0.6505], ["O", 0.8696, 0.3812, 0.4546], ["O", 0.0048, 0.3883, 0.5624], ["O", 0.7572, 0.2899, 0.7259], ["O", 0.0772, 0.1588, 0.6208], ["O", 0.2209, 0.3259, 0.6612], ["La", 0.9006, 0.0366, 0.6151], ["O", 0.217, 0.9046, 0.7708], ["La", 0.0448, 0.9639, 0.7207], ["O", 0.7032, 0.8165, 0.6369], ["O", 0.5491, 0.0258, 0.4712], ["La", 0.6703, 0.9404, 0.7002], ["O", 0.7527, 0.1943, 0.4791], ["O", 0.1047, 0.7221, 0.5543], ["O", 0.0211, 0.5357, 0.7732], ["Zr", 0.8513, 0.7122, 0.8974], ["O", 0.5595, 0.4158, 0.7888], ["O", 0.7352, 0.7698, 0.7392], ["Zr", 0.7574, 0.6509, 0.6177], ["O", 0.6271, 0.1115, 0.9906], ["O", 0.9649, 0.8421, 0.7819], ["La", 0.5673, 0.5892, 0.7274], ["La", 0.3903, 0.9573, 0.5196], ["O", 0.6051, 0.4226, 0.5307], ["O", 0.9516, 0.3772, 0.6814], ["Zr", 0.3272, 0.4836, 0.6431], ["Zr", 0.3556, 0.8624, 0.7231], ["O", 0.9634, 0.9538, 0.4701], ["O", 0.014, 0.7133, 0.7073], ["O", 0.741, 0.7518, 0.4859], ["O", 0.8044, 0.5676, 0.5553], ["O", 0.8663, 0.4105, 0.8344], ["Zr", 0.3963, 0.8854, 0.9127], ["O", 0.7468, 0.4453, 0.9569], ["O", 0.5241, 0.1931, 0.8276], ["O", 0.072, 0.0025, 0.8574], ["O", 0.7113, 0.5177, 0.6584], ["O", 0.179, 0.9973, 0.5444], ["Zr", 0.0645, 0.8812, 0.5222], ["Zr", 0.0472, 0.3387, 0.6264], ["O", 0.9273, 0.5344, 0.9006], ["O", 0.215, 0.7883, 0.4831], ["O", 0.3792, 0.8927, 0.4409], ["O", 0.8126, 0.8828, 0.8741], ["O", 0.4791, 0.9673, 0.7555], ["Zr", 0.1041, 0.8496, 0.8277], ["La", 0.2379, 0.0051, 0.6237], ["O", 0.5762, 0.9365, 0.5636], ["O", 0.8403, 0.6622, 0.8223], ["O", 0.3812, 0.5248, 0.8418], ["O", 0.4528, 0.1742, 0.5597]]}, "definitions": "The barrier for holes is the channel's valence edge less the insulator's, and that for electrons is the insulator's conduction edge less the channel's. By our own rule, the glass's valence edge passes over one filled level for every 20 anions, which in oxides usually puts it 0.2 to 0.7 eV under the highest, and with nitrogen can put it further. Its conduction edge passes over up to as many empty levels that are spread over fewer than ten atoms.", "run_times": ["r²SCAN and HSE06 on the channel's crystal in our DFT code (8 atoms): 26 s on 16 vCPUs (Intel Xeon).", "melt, quench and vibrations of the glass with PET-MAD, 6 runs (98 atoms): 708 to 824 s each on 4 vCPUs (Intel Xeon).", "r²SCAN relaxation of the glass in our DFT code, 6 runs (98 atoms): 171 to 575 s each on 16 vCPUs (AMD EPYC, Intel Xeon).", "levels of the glass in our DFT code, once with HSE06 and twice with dielectric-dependent PBE0, 6 runs (98 atoms): 228 to 655 s each on 16 vCPUs (AMD EPYC, Intel Xeon).", "melt and quench of the insulator on the channel with PET-MAD, 10 runs (216 atoms): 829 to 1,360 s each on 16 vCPUs (AMD EPYC, Intel Xeon).", "r²SCAN relaxation of the stack in our DFT code, 10 runs (216 atoms): 120 to 370 s each on 16 vCPUs (AMD EPYC, Intel Xeon)."]}